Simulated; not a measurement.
{"formula": "Rb3NaBe2F8", "space_group": "P-3m1", "property": "large polarons", "method": {"name": "r²SCAN, by Fröhlich's model and Feynman's solution of it, from the band masses, the Born charges and the vibrations at Γ", "program": "dft", "known_error": "In our tests on six simple semiconductors and halides, the electrons' coupling lay within 20% of the value that follows from measurements in five (listed by Devreese, arXiv:cond-mat/0004497) and was half of it in CuCl (whose measured phonon we took from memory), and holes, edges of d or f bands and compounds of Pb, Bi or Po weren't tested."}, "notes": ["Masses are in electron masses, at the polar phonons' energy from each band edge, and α is the Fröhlich coupling. The model leaves out short-range forces, which can trap a carrier whatever its α.", "The remaining notes are on the crystal's structure and ground state.", "The gap of a halide in r²SCAN is typically 25 to 35% too narrow, by our tests."], "caution": "Some of these results are doubtful; see the notes after them.", "values": {"electron_frohlich_coupling": null, "electron_polaron_binding_meV": null, "electron_polaron_mass_m_e": null, "hole_frohlich_coupling": null, "hole_polaron_binding_meV": null, "hole_polaron_mass_m_e": null, "mean_longitudinal_polar_phonon_meV": null}, "structure": {"cell": {"a": 5.722, "c": 7.452}, "sites": [["Rb", "1a", 0, 0, 0], ["Rb", "2d", "1/3", "2/3", 0.3232], ["Na", "1b", 0, 0, 0.5], ["Be", "2d", "1/3", "2/3", 0.7585], ["F", "2d", "1/3", "2/3", 0.9617], ["F", "6i", 0.1857, 0.8143, 0.6816]], "relaxed_in": "r²SCAN", "starting_structure": "a measured one from the Crystallography Open Database"}, "ground_state": {"method": "r²SCAN", "program": "dft", "energy_above_hull_meV_per_atom": 0, "magnetic_order": "none"}, "notes_on_the_results": {"notes": ["A polar vibration is so soft that the coupling depends on small errors in the forces. The lowest polar one lies at 27 cm⁻¹, and its kinetic energy is 51% Rb and 47% F. Adding (2.5 meV)² to the square of each vibration's energy changes the coupling by more than our limit of 8%.", "ε∞ is 1.96 and ε₀ is too large to be sure of, and 1/ε∞ − 1/ε₀, as a mean over directions, is 0.418. The longitudinal polar modes that screen most lie between 5 and 103 meV. One mean stands for them only roughly. Of all this, only ε∞ counts as a value.", "Electrons, at Γ: the conductivity mass is 0.52, and α uses ⟨√m⟩² = 0.52. Summed over the polar modes, α is 8.38, and with a mean phonon of 23 meV the length √(ħ/2mω) is 17.8 Å. The polaron is bound by 239 meV, and its mass is 22. The polaron's binding and mass are unsure, since so strongly coupled a carrier may well trap itself and hop, which a large polaron's model doesn't describe. None of these numbers for the electrons counts as a value, since they rest on that soft vibration.", "Holes, at K: the conductivity mass is 6.7, and α uses ⟨√m⟩² = 7.5. Summed over the polar modes, α is 32.47, and with a mean phonon of 23 meV the length √(ħ/2mω) is 4.7 Å. The polaron is bound by 2610 meV, and its mass is 230000. With the band's anisotropy, the coupling is taken to add to the polaron's mass as α = 36.40 would in a round band. By direction and band, the masses run from about 3.5 to 12 or more, so one mass stands for them only roughly. The polaron's binding and mass are unsure, since so strongly coupled a carrier may well trap itself and hop, which a large polaron's model doesn't describe. At 0.84 Å⁻¹ from this edge the band is still within 0.04 eV of it, where even the heaviest fitted mass would put it 0.22 eV away. So the band is flatter along that way than the model takes it to be, or has another valley there, and these carriers' values are rough. None of these numbers for the holes counts as a value, since they rest on that soft vibration."]}, "run_times": {"this_property": ["r²SCAN DFPT Γ-point phonons, permittivity and Born charges with their ground state (14 atoms, 48 k-points, further k-points of its own for the field's response): 15 s on 16 vCPUs (AMD EPYC).", "r²SCAN single point with band energies, 2 runs (14 atoms, 48 k-points): 17 s (bands at 56 k-points) and 18 s (bands at 70 k-points) on 4 vCPUs (AMD EPYC).", "Together these used 6.3 vCPU-minutes."]}}